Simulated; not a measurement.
{"material": "Cu(001) on La₂SiO₅(100) (X1 oxyorthosilicate structure)", "family": "metal films on oxides and halides", "design": {"metal": "Cu(001)", "substrate": "La2SiO5(100)"}, "interface": "Cu(001) on La₂SiO₅(100) (X1 oxyorthosilicate structure)", "metal_structure": "fcc", "model": "A clean film on a clean face, at 0 K. It is strained to a common cell with at least six of its atoms to a layer, and never to a smaller one or a multiple of that, even where the two lattices match, so it usually meets the face at many different sites. The work of adhesion is the work to part them, or twice the metal's surface energy if that is less. The contact angle follows from it by the Young–Dupré equation.", "method": "r²SCAN+rVV10 with PAW at 450 eV, in the DFT code. The learned potential PET-MAD searched for the face's reconstruction and the film's placing, and DFT relaxed the lowest that it found, with the ceramic's lower half held and the film's outer layers rigid. There is no dipole correction. Each material's crystal and surface energy, and an insulator's band edges, were calculated once beforehand, and aren't among this design's timed runs.", "check_against_measurements": {"summary": "The work of adhesion was compared with published wetting, mostly read at second hand (Harding 1970, Ogino 1973, Li 1992, Gladkikh 2015, and others). Nearly all is of liquid drops, whose works were divided by 0.78, the median ratio of the liquids' measured tensions to the calculated surface energies. On 46 pairs, changes were 0.73 J/m² off, against 0.84 for predicting none, but changes of substrate alone were no better than predicting none, and Fe, Co and Ni on silica came out about 1 J/m² too low. So the least change is supported only for a change of metal. A single contact angle, fitted to all pairs, does better, at 0.60. Pairs that reacted in the laboratory were left out, though some are allowed here, such as Ti on MgO. The angle was not scored, and the height and the barrier are unchecked. Three pairs that were found later, on Y₂O₃ and BaTiO₃, were missed by 0.4 to 0.6 J/m², and leave those figures nearly as they are. Only 16 of the listed crystals were compared, so the rest are unchecked, as are films of Sb, Bi and compounds.", "properties": {"work of adhesion": {"bar": "missed, with an error in a change of 0.73 J/m² where at most 0.45 was allowed, and 73% of signs right where 80% were needed", "least_change_taken_as_resolved": "0.8 J/m²"}}, "failed": {"a work of adhesion's change between two substrates": "an error in a change of 0.68 J/m², against a bar of 0.45 and 0.60 for predicting no change"}}, "work_of_adhesion_J_per_m2": 1.13, "work_to_part_J_per_m2": 1.13, "work_to_part_before_sides_relax_J_per_m2": 1.5, "work_to_part_by_PET_MAD_J_per_m2": 0.8, "given_back_as_sides_relax_J_per_m2": {"film": 0.18, "ceramic": 0.19}, "contact_angle_degrees": 116, "metal_surface_energy_J_per_m2": 2.02, "ceramic_surface_energy_mean_of_both_faces_J_per_m2": 1.08, "first_layer_above_highest_ceramic_atom_angstrom": 2.24, "first_layer_to_nearest_ceramic_atom": {"Cu–O": {"least_angstrom": 2.03, "mean_angstrom": 2.77, "film_atoms": 8, "film_atoms_near_the_least": 4, "near_means_within_angstrom": 0.35}, "Cu–La": {"least_angstrom": 2.93, "mean_angstrom": 3.2, "film_atoms": 8, "film_atoms_near_the_least": 4, "near_means_within_angstrom": 0.35}, "Cu–Si": {"least_angstrom": 3.14, "mean_angstrom": 3.6, "film_atoms": 8, "film_atoms_near_the_least": 4, "near_means_within_angstrom": 0.35}}, "in_the_top_angstrom_of_a_cell_of_the_bare_face": "6 O, 2 La and 2 Si", "area_angstrom2": 52.5, "film_principal_strains": [0.0479, -0.0127], "angle_as_laid_between_film_shortest_in_plane_bond_and_face_shortest_repeat_degrees": 46.7, "k_mesh": [4, 4, 1], "electron_barrier_with_HSE06_edges_eV": 2.43, "ceramic_HSE06_gap_on_its_mesh_eV": 6.28, "barrier_range_over_the_middle_atoms_eV": 0.52, "barrier_definition": "The bulk's HSE06 conduction edge, lined up on the electrostatic potential at the slab's middle atoms, less the slab's r²SCAN+rVV10 Fermi level. The range is the span of those atoms' line-ups. That span is between single sites of a thin, relaxed slab, and isn't the mean's error. In 173 test designs the innermost atoms alone moved the mean by at most about 0.25 eV.", "bulk_HSE06_and_r2SCAN_edges_seconds_on_16_CPUs": 377, "crystals": ["La₂SiO₅ is indexed in P21/c, with a = 9.288 Å, b = 7.463 Å, c = 7.031 Å, β = 108.5°, as DFT relaxed it. It started from the Materials Project's entry mp-5152, which PET-MAD relaxed first."], "structure_relaxed_by_PET_MAD": {"cell_angstrom": [[0.0, 7.031, 0.0], [-7.463, 0.0, 0.0], [0.0, 0.0, 25.442]], "elements": ["O", "O", "La", "La", "O", "O", "Si", "Si", "O", "O", "O", "O", "O", "O", "La", "La", "La", "La", "O", "O", "O", "O", "O", "O", "Si", "Si", "O", "O", "La", "La", "O", "O", "Cu", "Cu", "Cu", "Cu", "Cu", "Cu", "Cu", "Cu", "Cu", "Cu", "Cu", "Cu", "Cu", "Cu", "Cu", "Cu", "Cu", "Cu", "Cu", "Cu", "Cu", "Cu", "Cu", "Cu", "Cu", "Cu", "Cu", "Cu", "Cu", "Cu", "Cu", "Cu"], "positions_angstrom": [[-2.059, 3.376, 5.5], [-1.668, 6.892, 5.501], [-4.406, 3.272, 5.561], [-6.784, 6.788, 5.561], [-4.18, 5.598, 5.518], [-7.01, 2.082, 5.517], [-0.591, 3.194, 6.141], [-3.137, 6.709, 6.142], [-4.153, 1.001, 6.192], [-7.038, 4.517, 6.192], [-0.87, 2.943, 7.774], [-2.858, 6.459, 7.774], [-6.56, 6.822, 7.823], [-4.633, 3.306, 7.822], [-4.654, 0.99, 8.697], [-6.54, 4.506, 8.697], [-0.948, 0.768, 8.975], [-2.783, 4.282, 8.973], [-2.829, 1.932, 9.807], [-0.901, 5.447, 9.808], [-4.68, 5.817, 10.0], [-6.514, 2.305, 10.003], [-0.516, 0.762, 11.435], [-3.212, 4.28, 11.435], [-4.3, 5.529, 11.594], [-6.896, 2.014, 11.597], [-0.408, 3.169, 12.25], [-3.324, 6.686, 12.244], [-0.803, 5.52, 12.148], [-2.942, 2.005, 12.148], [-5.681, 5.247, 12.391], [-5.513, 1.732, 12.393], [-1.872, 8.524, 14.847], [-0.064, 6.813, 14.792], [-5.574, 8.555, 14.419], [-3.621, 6.741, 14.473], [-1.867, 5.007, 14.848], [-0.118, 10.254, 14.467], [-5.629, 5.042, 14.416], [-3.674, 10.329, 14.793], [-1.84, 10.293, 16.461], [0.076, 8.61, 16.374], [-5.611, 10.311, 16.285], [-3.812, 8.483, 16.351], [-1.896, 6.778, 16.46], [0.076, 4.966, 16.35], [-5.588, 6.795, 16.286], [-3.813, 5.094, 16.375], [-1.868, 8.545, 18.162], [-0.002, 6.787, 18.162], [-5.599, 8.545, 18.162], [-3.733, 6.787, 18.162], [-1.868, 5.029, 18.162], [-0.002, 10.303, 18.162], [-5.599, 5.029, 18.162], [-3.733, 10.303, 18.162], [-1.868, 10.303, 19.942], [-0.002, 8.545, 19.942], [-5.599, 10.303, 19.942], [-3.733, 8.545, 19.942], [-1.868, 6.787, 19.942], [-0.002, 5.029, 19.942], [-5.599, 6.787, 19.942], [-3.733, 5.029, 19.942]]}, "structure_relaxed_by_DFT": {"cell_angstrom": [[0.0, 7.031, 0.0], [-7.463, 0.0, 0.0], [0.0, 0.0, 25.442]], "elements": ["O", "O", "La", "La", "O", "O", "Si", "Si", "O", "O", "O", "O", "O", "O", "La", "La", "La", "La", "O", "O", "O", "O", "O", "O", "Si", "Si", "O", "O", "La", "La", "O", "O", "Cu", "Cu", "Cu", "Cu", "Cu", "Cu", "Cu", "Cu", "Cu", "Cu", "Cu", "Cu", "Cu", "Cu", "Cu", "Cu", "Cu", "Cu", "Cu", "Cu", "Cu", "Cu", "Cu", "Cu", "Cu", "Cu", "Cu", "Cu", "Cu", "Cu", "Cu", "Cu"], "positions_angstrom": [[-2.059, 3.376, 5.5], [-1.668, 6.892, 5.501], [-4.406, 3.272, 5.561], [-6.784, 6.788, 5.561], [-4.18, 5.598, 5.518], [-7.01, 2.082, 5.517], [-0.591, 3.194, 6.141], [-3.137, 6.709, 6.142], [-4.153, 1.001, 6.192], [-7.038, 4.517, 6.192], [-0.87, 2.943, 7.774], [-2.858, 6.459, 7.774], [-6.56, 6.822, 7.823], [-4.633, 3.306, 7.822], [-4.654, 0.99, 8.697], [-6.54, 4.506, 8.697], [-0.944, 0.756, 8.962], [-2.787, 4.272, 8.963], [-2.827, 1.932, 9.801], [-0.904, 5.447, 9.801], [-4.694, 5.819, 9.986], [-6.499, 2.303, 9.986], [-0.488, 0.752, 11.422], [-3.244, 4.268, 11.423], [-4.319, 5.526, 11.579], [-6.875, 2.011, 11.578], [-0.384, 3.164, 12.24], [-3.348, 6.679, 12.24], [-0.797, 5.514, 12.141], [-2.931, 1.998, 12.142], [-5.706, 5.265, 12.374], [-5.489, 1.748, 12.376], [-1.868, 8.522, 14.828], [-0.078, 6.825, 14.773], [-5.574, 8.557, 14.396], [-3.613, 6.734, 14.46], [-1.87, 5.006, 14.826], [-0.124, 10.25, 14.46], [-5.625, 5.043, 14.396], [-3.661, 10.339, 14.774], [-1.838, 10.291, 16.429], [0.081, 8.605, 16.341], [-5.61, 10.311, 16.25], [-3.816, 8.487, 16.305], [-1.9, 6.775, 16.428], [0.077, 4.972, 16.304], [-5.591, 6.795, 16.25], [-3.82, 5.09, 16.34], [-1.869, 8.545, 18.098], [-0.003, 6.787, 18.098], [-5.6, 8.545, 18.098], [-3.735, 6.787, 18.098], [-1.869, 5.029, 18.098], [-0.003, 10.302, 18.098], [-5.6, 5.029, 18.098], [-3.735, 10.302, 18.098], [-1.869, 10.303, 19.878], [-0.003, 8.545, 19.878], [-5.6, 10.303, 19.878], [-3.735, 8.545, 19.878], [-1.869, 6.787, 19.878], [-0.003, 5.029, 19.878], [-5.6, 6.787, 19.878], [-3.735, 5.029, 19.878]]}, "run_times": ["search of a film's placings with PET-MAD (64 atoms): 71 s on 16 vCPUs (AMD EPYC).", "r²SCAN+rVV10 relaxation of a slab, 5 runs (32 to 64 atoms): 66 to 272 s each on 16 vCPUs (AMD EPYC, Intel Xeon).", "r²SCAN+rVV10 levels of a slab (64 atoms): 104 s on 16 vCPUs (Intel Xeon)."]}